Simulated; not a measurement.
{"formula": "Sc2MgSn", "space_group": "P4/mmm", "property": "magnetic ground state among collinear orders", "method": {"name": "r²SCAN", "program": "dft", "known_error": "On metals with no moment on V to Ni or in an f shell in our tests, it told rightly whether a magnet has a net moment or is an antiferromagnet in 4 of 7, gave moments to 7 of 18 that have no magnetic order, and made weak magnets' moments several times too large. Its competing phases and elements may have used any of our builds. Put on one zero, their energies agreed within 0.13 meV per atom in nine of ten, but about one magnetic run in fifty ended in another state."}, "notes": ["The moments are spins alone, and a site's is that within a sphere whose radius is about 0.4 of its atom's shortest bond.", "The values with spin–orbit coupling rest on a further run, with no atom moved and the spins started along c. All the others leave it out.", "r²SCAN can give a metal moments that are too large, or that the real one lacks, and can choose the wrong order."], "caution": "Some of these results are doubtful; see the notes after them.", "values": {"magnetic_order": "antiferromagnetic", "kind_of_order_is_decided_in_this_method": true, "net_moment_μB_per_formula_unit": 0.0, "site_moments_μB": {"Sc": [0.44, -0.44]}, "with_spin_orbit": {"sizes_of_spin_moments_μB": {"Sc": 0.43}}, "without_it_on_the_same_k_points": {"sizes_of_spin_moments_μB": {"Sc": 0.43}}, "list_of_orders": [{"order": "the ground state's order (spins opposed in none of the Sc–Sc pairs at 3.19 Å and all at 4.37 Å)", "energy_meV_per_magnetic_atom": -8.0}, {"order": "spins opposed in none of the Sc–Sc pairs at 3.19 Å and half at 4.37 Å", "energy_meV_per_magnetic_atom": -3.9}, {"order": "parallel spins", "energy_meV_per_magnetic_atom": 0}, {"order": "spins opposed in 1/4 of the Sc–Sc pairs at 3.19 Å and all at 4.37 Å", "energy_meV_per_magnetic_atom": 21}]}, "structure": {"cell": {"a": 4.525, "c": 4.356}, "sites": [["Sc", "2e", 0, 0.5, 0.5], ["Mg", "1a", 0, 0, 0], ["Sn", "1c", 0.5, 0.5, 0]], "relaxed_in": "r²SCAN", "starting_structure": "a calculated one from the Alexandria database"}, "ground_state": {"method": "r²SCAN", "program": "dft", "energy_above_hull_meV_per_atom": 40}, "notes_on_the_results": {"notes": ["By their coarse meshes of k-points, the list's energies can be several meV off.", "Spins are parallel out to 3.20 Å, and opposed in all of the Sc–Sc pairs at 4.36 Å and in none at 4.53 Å. The spins form alternating (001) layers, 4.4 Å apart.", "This is the lowest state found from 12 collinear starts. The list's distances and energies, per Sc, are from rougher runs with fewer k-points, on the structure relaxed from parallel spins. With the two compared states relaxed and with the full k-points, this state lies 5.4 meV per Sc below parallel spins. The list leaves out further states, from +27 up."]}}